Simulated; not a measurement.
{"film": "amorphous Sn–Zn oxide (Sn:Zn = 2:1)", "defect": "one added H", "series": "Added H atoms in amorphous Sn–Zn oxide (Sn:Zn = 2:1), from site to site", "method": "Plane-wave PAW DFT in our DFT code, at the one k-point (¼, ¼, ¼) and at the film's own fixed lattice. r²SCAN found the structures, with the middle of a smooth cutoff at 330 eV in the searches and then at 540 eV. HSE06, DD-PBE0 and HISS are single points at those structures, at 510 eV. DD-PBE0 has 1/ε∞ = 0.261 of exact exchange, by the film's calculated ε∞, and HISS is a double range-separated hybrid. An even number of electrons was relaxed without spin, and then tested for a lower magnetic state in r²SCAN, but in the hybrids only at saddles with a narrow gap. \"HSE06, relaxed\" is no single point, but has each structure converged again in HSE06. At each charge DFT relaxed starting structures about the site, and for a full shell that stayed there a learned potential proposed more. The lowest form at the site was taken, which needn't be the lowest in the cell. Where hops were searched, it then settled, step by step, into any lower minimum that it reaches with its electrons kept, either over less than 0.2 eV or, if that minimum is no hop away, by a way no higher than its lowest hop. Values are for the settled form unless they say otherwise. H was searched throughout one sphere, of radius 3.5 Å about an O, so its forms lie at different places. At +1 it's a hydroxyl. At −1 it was searched as H⁻ on metal, and separately as a hydroxyl beside two electrons that metals trap within 4.2 Å of the H, and a level takes the lower of those in each method unless it says otherwise. That second search mostly began by drawing two metals together as the O between them made way, or by making room for a lone pair on any Sn, Sb or Ge. It had no learned potential, hops or settling, so how fast its form arises is unknown, and charge 0 wasn't started from it. A formation energy has the Fermi level at the conduction edge, counts O from ½O₂ and H from ½H₂ at rest, and has Kumagai and Oba's correction for a charge's images. A level (q/q′) is the Fermi level at which those charges tie. Levels are counted from the same method's conduction edge in the perfect cell, with its atoms at rest, so a negative one is in the gap and a positive one in the band. That edge is at Γ, from a 2×2×2 mesh. Electrons that spread over more than a quarter of the atoms are the band's, and give no value. Atoms' shares and charges, lengths and harmonic wavenumbers are r²SCAN's. A free energy adds the ideal gas and three modes for each atom that comes or goes, and no other change in the film's vibrations or edges. To see whether the glass itself had relaxed, each full shell's form was undone, with any missing O put back in the best of up to 25 holes. A form one hop away wasn't, and may include such a gain. It's the end of one of the lowest few hops, and others may end lower. A metal counts as bonded to O and to H within 2.6 and 2.35 Å for Sn and 2.5 and 2.25 Å for Zn. A bond to O is broken or made if it passes that by 0.15 Å on both sides. Coordinates are in Å from the O, the vacant site, the H or the middle of two H.", "film's_making": "The film is modelled by 6 cubic and periodic cells of 152 atoms, with no surface and no hydrogen of their own. They're fully oxidised (Sn at +4, Zn at +2), so no cation dopes them, and they have no carriers. A learned potential cooled each from a melt, at 30 K/ps from 1,900 to 700 K, at no pressure. Its cations began mixed at random, and cells so small can't show whether they would separate. r²SCAN relaxed the cells to zero pressure, though a cube keeps a shear stress, mostly of 1 to 2 GPa, and aged them: it put a vacancy (neutral, and +2) or a proton at each O, or a hydride beside each metal atom, relaxed, undid that and relaxed again, and kept forms that were over 0.04 eV lower with no O–O or metal–metal bond. A wider search can still find lower ones. A sputtered or ALD film isn't made so, and its structure may differ.", "known_errors": "A random sample of defects was repeated, across some tens of amorphous oxides of In or Sn with various other cations. At the same structures, 34 r²SCAN levels differed in VASP by 0.03 eV, and 70 formation energies by 0.05 (root mean squares; 2 and 4% of the gap). From each method's conduction edge, 136 levels lay on average 0.53 eV higher in r²SCAN than in the RPA with G₀W₀'s edge, and 0.38 higher in HSE06 (20 and 14% of G₀W₀'s gap). DD-PBE0's and HISS's differed from the RPA's by 2 and 4% of it (root mean squares), though their gaps are 19 and 23% wider. None of those was a one-electron level, or that of a hydroxyl's own search. At 16 sites in ten oxides with other cations than In, Ga and Zn, about 50% more starts were added to r²SCAN's search for a hydroxyl at −1. Fourteen kept their energy within 0.05 eV. One came out 0.09 eV higher, and one 0.74 lower, which lowers its level by about a third of r²SCAN's gap. The following tests are of the same methods in amorphous In–Ga–Zn oxides. At 34 sites r²SCAN's search was repeated with twice the effort and another seed. Of their 60 forms, 49 kept their energy within 0.05 eV. Seven came out lower, by up to 0.4 eV (about 30% of r²SCAN's gap), and four higher, by up to 0.75. Forms in five compositions were relaxed again in cells eight times as large, in r²SCAN at the lower cutoff and with no new search. Some bare vacancies then gave their electrons to the band, and fell by 0.4 to 1.5 eV (30% of r²SCAN's gap or more), so the small cell can hold forms that a film wouldn't. They were all three neutral ones whose filled level lay within 0.3 eV of the conduction edge, three of 13 from there to 0.7, and seven of nine at +1 within 0.6, but none of 13 deeper forms. With electrons kept at the defect, 39 levels moved by 0.05 eV (root mean square; 4% of that gap), and 81 formation energies by 0.06, but 20 others, in which more than five atoms move over 0.5 Å, by 0.18 (15%). Those tests were made before the hydroxyl was searched at −1. With about twice the starts its energy stayed within 0.05 eV at 17 of 24 sites, fell at six, by up to 0.3 eV (about 25% of r²SCAN's gap), and rose at one, by 0.4. A site then also starts from the whole cell's other minima, which lowered about one in eight, by a median of 0.3 eV and up to 1.2. Others may be missed by as much. In cells eight times as large, 20 forms with two electrons trapped beside one H were relaxed again too. Five of the nine whose filled level lay over r²SCAN's conduction edge or within 0.3 eV of it gave them to the band, but none of 11 deeper ones. With their electrons kept, their levels moved by 0.05 eV (root mean square; 3% of r²SCAN's gap). With the hydroxyl, 13 r²SCAN levels differed in VASP by 0.02 eV (2% of the gap), and 11 lay on average 0.57 eV over the RPA's, HSE06's 0.36 over, DD-PBE0's 0.04 under and HISS's 0.06 over (19, 12, 1 and 2% of G₀W₀'s gap). The correction for images puts its whole charge at the H, which by a model of two point charges lowers its level by about 0.02 eV.", "lab_check": "Nothing that this method gives for defects in this film has been checked against measurements. Against six measured amorphous oxides with Sn or Mg, HSE06's gaps were on average 31% too narrow, and HISS's and DD-PBE0's 12 and 15% off (root mean squares). What follows is of the same method in oxides of In, Ga and Zn alone. We found no measured thermodynamic level or formation energy of this defect in an amorphous film, so those and their trends with composition are unchecked. r²SCAN and HSE06 make H a shallow donor in crystalline ZnO, In₂O₃ and β-Ga₂O₃, as H or muonium is observed to be, while DD-PBE0 and HISS put its (+1/−1) level 0.3 eV under β-Ga₂O₃'s conduction edge. In dense amorphous InGaZnO₄ each method makes the lowest H⁺ stabler than the lowest H⁻ up to the conduction edge, in all eight cells, and in HSE06 no neutral atom was stable at any of 58 sites, as measured carriers and muons imply. A hydroxyl beside two trapped electrons, which was searched after that check, is stabler than the cell's lowest H⁺ at the edge in one of them in DD-PBE0 and HISS, and in none in r²SCAN or HSE06. With no bar set, H⁻'s filled level there (at the 50 or so sites where it stood out from the valence band) was on average 27% shallower in HSE06 than a measured state that grows with H but may be OH's, and 3 to 6% deeper in HISS and DD-PBE0. Five of hydrogen's harmonic wavenumbers in crystalline ZnO and In₂O₃ were 5.3% from measured ones in r²SCAN (root mean square, with the stretches' anharmonicity taken out), which just misses our bar of 5%. HSE06's gap of amorphous InGaZnO₄ is 21% under measured ones, and DD-PBE0's and HISS's are 8 to 9% over.", "cell": {"atoms": "Sn38 Zn19 O95", "side_Å": 12.41, "film's_density_g/cm³": 6.33}, "site": "cell 3, site 63, an O that was chosen at random, apart from its cell's others", "cell's_gap_eV": {"r²SCAN": 1.11, "HSE06": 2.18, "DD-PBE0": 2.99, "HISS": 3.16, "HSE06, relaxed": 2.26}, "calculated_static_permittivity_in_the_correction": 14.4, "charges": [{"charge": "+1", "starting_structures": "62, of which 9 went to another place or bonding", "hydrogen_is": "a hydroxyl", "hydrogen": [{"nearest_O_Å": 0.991, "next_O_Å": 1.7, "between_those_O_Å": 2.64, "nearest_O's_metals": "Zn at 1.99 Å (4 O), Sn at 2.09 Å (6 O)", "Bader_charge_e": 0.62}], "from_the_chosen_site_Å": 3.49, "film's_change": {"furthest_move": "O by 1.02 Å", "move_over_0.5_Å": "2 O", "bonds_broken": "2 Sn–O", "bonds_made": "1 Sn–O"}, "atoms_within_3.5_Å_xyz": "H 0.00 0.00 0.00; O 0.45 0.73 0.50; O -1.29 -0.87 -0.68; Zn 1.09 -0.02 2.22; Sn -1.10 2.09 0.81; O -1.53 1.98 -1.25; O -2.32 0.57 1.50; O 1.37 -2.29 -0.95; O -0.70 -2.54 1.22; Sn -1.79 0.23 -2.28; Sn -2.51 -1.41 0.96; O -0.02 -0.44 -3.02; Sn -0.66 -2.90 -0.81; O 2.50 0.72 -1.81; Sn 1.88 2.50 -1.23; O 0.49 3.38 -0.08; Sn 1.88 -1.19 -2.62", "H's_wavenumbers_cm⁻¹": [3224, 1101, 966], "formation_energy_eV": {"r²SCAN": -0.96, "HSE06": -0.83, "DD-PBE0": -0.49, "HISS": -0.43, "HSE06, relaxed": -0.75}, "of_which_the_images'_correction_in_r²SCAN_eV": 0.09, "to_add_for_a_free_energy_eV": {"for its H, against 0.05 bar of H₂": {"100 °C": 0.45}}}, {"charge": "0", "searched_without": "any start from the hydroxyl beside trapped electrons, which with one electron may be a form too, and the lowest", "starting_structures": "2, of which 1 trapped their charge elsewhere in the film and 1 gave electrons to the conduction band", "no_form": "r²SCAN found none here, and the hybrids weren't tried."}, {"charge": "−1", "searched_as": "H⁻ on metal", "starting_structures": "45, of which 3 went to another place or bonding and 13 gave electrons to the conduction band", "hydrogen_is": "H on metal", "hydrogen": [{"nearest_O_Å": 2.373, "its_metals": "Sn at 1.80 Å (5 O), Sn at 2.00 Å (5 O)", "Bader_charge_e": -0.47}], "from_the_chosen_site_Å": 3.25, "film's_change": {"furthest_move": "O by 1.13 Å", "move_over_0.5_Å": "2 O", "bonds_broken": "2 Sn–O"}, "atoms_within_3.5_Å_xyz": "H 0.00 0.00 0.00; Sn -1.15 0.28 -1.37; Sn 0.84 0.69 1.68; O 1.86 1.46 0.15; O -0.81 -0.03 2.38; O -2.33 -1.05 -0.10; O -0.23 -1.20 -2.37; O 2.08 -0.96 1.57; O -0.14 2.05 -1.87; Zn -1.58 -1.73 1.58; O -2.43 1.57 -0.45; Zn 1.63 -2.58 0.40; Zn 2.97 0.37 -0.94; O 2.60 -1.59 -1.15; O -0.08 -2.88 1.61; O 0.49 2.80 1.82; Sn 1.17 3.23 -0.39", "H's_wavenumbers_cm⁻¹": [1700, 850, 725], "formation_energy_eV": {"r²SCAN": 1.33, "HSE06": 1.13, "DD-PBE0": 0.76, "HISS": 0.56, "HSE06, relaxed": 1.07}, "of_which_the_images'_correction_in_r²SCAN_eV": 0.1, "a_lower_form_one_hop_away": {"hop": "from H on metal to a hydroxyl", "barrier_in_r²SCAN_eV": 1.56, "formation_energy_eV": {"r²SCAN": 1.25, "HSE06": 0.95, "DD-PBE0": 0.59, "HISS": 0.44, "HSE06, relaxed": 0.89}}, "to_add_for_a_free_energy_eV": {"for its H, against 0.05 bar of H₂": {"100 °C": 0.32}}}, {"charge": "−1", "searched_as": "a hydroxyl beside two trapped electrons", "starting_structures": "128, of which 13 went to another place or bonding, 60 gave electrons to the conduction band and 7 trapped their charge elsewhere in the film", "hydrogen_is": "a hydroxyl", "hydrogen": [{"nearest_O_Å": 1.022, "next_O_Å": 1.5, "between_those_O_Å": 2.51, "nearest_O's_metals": "Zn at 1.98 Å (5 O), Sn at 2.05 Å (6 O)", "Bader_charge_e": 0.63}], "trapped_electrons": {"of_the_highest_filled_level": "Sn with 4 O has 25% (and gains 0.97 e), Sn with 5 O has 5% (and gains 0.23 e)", "closest_of_those_metals": "Sn–Sn at 3.15 Å, against 3.63 in the perfect film"}, "from_the_chosen_site_Å": 2.64, "film's_change": {"furthest_move": "O by 2.62 Å", "move_over_0.5_Å": "3 O, 2 Zn and 2 Sn", "bonds_broken": "4 Sn–O and 2 Zn–O", "bonds_made": "2 Sn–O and 3 Zn–O"}, "atoms_within_3.5_Å_xyz": "H 0.00 0.00 0.00; O -0.97 -0.20 0.24; O 1.44 0.39 -0.11; Zn -0.55 -1.44 1.71; Sn -2.11 1.51 0.28; Sn 1.28 1.85 -1.49; O 1.40 -1.56 1.73; O -0.47 2.61 -0.60; Sn 1.91 1.53 1.72; Zn 2.85 -1.10 0.17; O 1.28 0.30 -2.81; O 0.17 -2.84 -1.45; O -1.21 -0.20 3.23; O -2.67 1.36 -1.73", "H's_wavenumbers_cm⁻¹": [2590, 1340, 997], "trapped_electrons'_Kohn–Sham_level_eV": {"r²SCAN": -0.9, "HSE06": -1.59, "DD-PBE0": -2.35, "HISS": -2.29, "HSE06, relaxed": -1.6}, "formation_energy_eV": {"r²SCAN": 0.18, "HSE06": 0.04, "DD-PBE0": -0.32, "HISS": -0.27, "HSE06, relaxed": -0.01}, "of_which_the_images'_correction_in_r²SCAN_eV": 0.09, "relaxed_at_+1,_in_r²SCAN_at_the_lower_cutoff": {"over_the_form_given_at_+1_eV": 0.37, "film's_furthest_atom_from_its_first_place_Å": 2.62}}], "level_(+1/−1)_from_the_conduction_edge_eV": {"r²SCAN": 0.57, "HSE06": 0.44, "DD-PBE0": 0.09, "HISS": 0.08, "HSE06, relaxed": 0.37}, "that_level_with_each_form_at_−1_eV": {"searched as H⁻ on metal": {"r²SCAN": 1.14, "HSE06": 0.98, "DD-PBE0": 0.62, "HISS": 0.49, "HSE06, relaxed": 0.91}, "searched as a hydroxyl beside two trapped electrons": {"r²SCAN": 0.57, "HSE06": 0.44, "DD-PBE0": 0.09, "HISS": 0.08, "HSE06, relaxed": 0.37}}, "that_level_with_the_lower_forms_one_hop_away_eV": {"r²SCAN": 0.57, "HSE06": 0.44, "DD-PBE0": 0.09, "HISS": 0.08, "HSE06, relaxed": 0.37}, "stable_charge_at_the_conduction_edge,_before_any_hop": {"r²SCAN": "+1", "HSE06": "+1", "DD-PBE0": "+1", "HISS": "+1", "HSE06, relaxed": "+1"}, "those_methods_agree_on_it": true, "notes": ["At charge +1, the film doesn't go back once the defect is undone, but in r²SCAN stays 0.13 eV over where it began.", "In the second form at −1, the film doesn't go back once the defect is undone, but in r²SCAN stays 0.75 eV over where it began."], "note_on_the_runs": "A run of rough relaxations has up to four, with the time of all and the steps of the longest.", "run_times": ["rough r²SCAN relaxations of a search, in our DFT code, 69 runs (152 to 153 atoms): 80 to 2,729 s each on 4 vCPUs (AMD EPYC, AMD EPYC 9755, Intel Xeon).", "relaxations with a learned potential, and not DFT, 2 runs (153 atoms): 7 s each on one shared H100.", "r²SCAN relaxation and single point, in our DFT code, 6 runs (152 to 153 atoms): 147 to 609 s each on 8 vCPUs (AMD EPYC, AMD EPYC 9755, Intel Xeon).", "single points in HSE06, DD-PBE0, HISS, with the search for lower states, in our DFT code, 3 runs (152 to 153 atoms): 35 to 51 s each on one H100.", "HSE06 relaxation and single point, in our DFT code, 3 runs (152 to 153 atoms): 20 to 33 s each on one H100.", "r²SCAN force constants by finite differences, in our DFT code, 3 runs (153 atoms): 235 to 421 s each on 8 vCPUs (AMD EPYC, Intel Xeon).", "the molecule H₂ in each method, in our DFT code (2 atoms): 115 s on 8 vCPUs (AMD EPYC 9755).", "single points in HSE06, DD-PBE0, HISS, with the search for lower states, in our DFT code (153 atoms): 1,031 s on 16 vCPUs (Intel Xeon).", "HSE06 relaxation and single point, in our DFT code (153 atoms): 449 s on 16 vCPUs (AMD EPYC).", "single points in r²SCAN, HSE06, DD-PBE0, HISS, with the search for lower states, in our DFT code (152 atoms): 100 s on one H100.", "single points in HSE06, with the search for lower states, in our DFT code (152 atoms): 34 s on one H100."]}